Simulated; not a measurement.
{"formula": "Ba2Pt6BSb", "space_group": "R-3m", "property": "Mössbauer parameters", "of": {"nucleus": "121Sb"}, "method": {"name": "r²SCAN", "program": "dft", "known_error": "In our tests its isomer shifts missed 16 measured ones by 0.5 mm/s on average, and its quadrupole couplings missed 83 measured ones of various elements, three of them Sb's, by 10% in the median."}, "notes": ["The parameters are for atoms at rest. Velocities are for the γ ray of 37.13 keV. The coupling is eQVzz, for the ground level's tabulated quadrupole moment Q of −543 mb (Stone, IAEA, INDC(NDS)-0833, 2021).", "The isomer shift is against InSb, from the density at the nucleus by a straight line that is fitted to the measured shifts of 16 sites. In our tests that line put InSb itself at +0.47 mm/s, and not at zero. How well it ranks similar crystals hasn't been tested.", "Spin–orbit coupling is left out, which can move the gradients at and beside Pt and Sb. In our tests it moved some heavy elements' by next to nothing, and Bi's in Bi₂Se₃ by over half."], "structure": {"cell": {"a": 6.172, "c": 18.611}, "sites": [["Ba", "6c", 0, 0, 0.2167], ["Pt", "18h", 0.1525, 0.8475, 0.6137], ["B", "3a", 0, 0, 0], ["Sb", "3b", 0, 0, 0.5]], "relaxed_in": "r²SCAN", "starting_structure": "a calculated one from the Alexandria database"}, "values": {"sites": {"Sb": {"isomer_shift_mm_per_s": 2.93, "quadrupole_coupling_mm_per_s": 2.7, "Vzz_1e21_V_per_m2": -6.15, "asymmetry": 0, "Vzz_axis": "along c"}}}, "ground_state": {"method": "r²SCAN", "program": "dft", "energy_above_hull_meV_per_atom": 50, "magnetic_order": "none"}, "notes_on_the_results": {"notes": ["By Löwdin's projections, Sb's valence shell holds 1.44 s and 3.42 p electrons, of which the p orbital along the axis of Vzz holds 1.19 electrons, and the two across it 1.12 each on average. These counts move charge from anions to cations, so they compare only between sites with like neighbours, and to about 0.03 electron. In our tests an imbalance of under 0.2 electron followed the gradient poorly. In a few test crystals an s electron was worth about −19 mm/s of shift, and a p electron +1."]}, "run_times": {"this_property": ["r²SCAN single point with electric field gradients, 2 runs (10 atoms): 7 s (1,024 k-points) and 14 s (13×13×13 k-mesh) on 16 vCPUs (AMD EPYC).", "r²SCAN single point (10 atoms, 448 k-points): 25 s on 4 vCPUs (AMD EPYC).", "Together these used 7.3 vCPU-minutes."]}}